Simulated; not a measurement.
{"formula": "BeThN2", "space_group": "Cmcm", "property": "Bader charges", "method": {"name": "r²SCAN, with Bader's analysis of the density", "program": "our DFT code", "known_error": "In our tests on over 100 crystals, our DFT code's and VASP's mean charges of an element differed by 0.01 e in the median, and by about 0.3 e at most, in perchlorates, where our DFT code's match a calculation with all the electrons."}, "notes": ["Sites are numbered by element in the order of the structure's list, and are given only where an element's atoms differ by 0.05 e or more.", "A Bader charge is not an oxidation state: in a salt it's usually smaller, and in an alloy it also counts how the atoms share the space.", "Our own script averages the atoms' charges, and gives any maximum of the density on a bond between two like atoms of a non-metal or metalloid to those atoms.", "The values leave out spin–orbit coupling."], "caution": "The crystal's structure or ground state is in some doubt; see the notes after the results.", "structure": {"cell": {"a": 3.359, "b": 10.612, "c": 5.293}, "sites": [["Be", "4c", 0, 0.0936, 0.25], ["Th", "4c", 0, 0.3675, 0.25], ["N", "4a", 0, 0, 0], ["N", "4c", 0, 0.6984, 0.25]], "relaxed_in": "r²SCAN", "starting_structure": "a calculated one from the Alexandria database"}, "values": {"mean_charges_e": {"Be": 1.7, "Th": 2.43, "N": -2.07}, "charges_of_unlike_sites_e": {"N1": -2.14, "N2": -1.99}, "mean_basin_volumes_Å3": {"Be": 1.7, "Th": 17.1, "N": 14.2}}, "ground_state": {"method": "r²SCAN", "program": "our DFT code", "energy_above_hull_meV_per_atom": 21, "magnetic_order": "none"}, "notes_on_the_results": {"notes": ["The remaining notes are on the crystal's structure and ground state.", "In r²SCAN, a gap as narrow as this crystal's is often half the real one, or less."]}, "run_times": {"this_property": ["Our DFT code, r²SCAN single point with Bader charges (8 atoms, 384 k-points): 9 s on 4 vCPUs (AMD EPYC)."]}}